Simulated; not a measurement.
{"formula": "GaOsO4", "space_group": "I4_1md", "property": "magnetic ground state among collinear orders", "method": {"name": "r²SCAN", "program": "dft", "known_error": "On oxides and halides that come out as metals without a U in our tests, it told rightly whether a magnet has a net moment or is an antiferromagnet in 25 of 44, and gave moments to 32 of 38 that have no magnetic order. Its competing phases and elements may have used any of our builds. Put on one zero, their energies agreed within 0.13 meV per atom in nine of ten, but about one magnetic run in fifty ended in another state."}, "notes": ["The moments are spins alone, and a site's is that within a sphere whose radius is about 0.4 of its atom's shortest bond. That holds only a third to three quarters of a 4d or 5d ion's spin.", "A label such as O1 counts that element's sites, in the structure's order.", "The values with spin–orbit coupling rest on a further run, with no atom moved and the spins started along c. All the others leave it out.", "The ground state's two gaps alone don't show whether spin–orbit coupling has inverted the bands.", "Without a U, r²SCAN can turn an insulating oxide or halide with moments into a metal.", "The magnetic orders were compared without spin–orbit coupling, which is strong on Os, and can change which is lowest.", "r²SCAN can give a metal moments that are too large, or that the real one lacks, and can choose the wrong order."], "caution": "Some of these results are doubtful; see the notes after them.", "values": {"magnetic_order": "antiferromagnetic", "kind_of_order_is_decided_in_this_method": true, "net_moment_μB_per_formula_unit": 0.0, "site_moments_μB": {"Os": [1.18, -1.18], "O1": [0.12, -0.12], "O2": [0.04, -0.04]}, "with_spin_orbit": {"sizes_of_spin_moments_μB": {"Os": 1.12}}, "without_it_on_the_same_k_points": {"sizes_of_spin_moments_μB": {"Os": 1.18}}, "list_of_orders": [{"order": "the ground state's order (spins opposed in all of the Os–Os pairs at 3.53 Å and none at 5.44 Å)", "energy_meV_per_magnetic_atom": -116}, {"order": "spins opposed in 3/4 of the Os–Os pairs at 3.53 Å and half at 5.44 Å", "energy_meV_per_magnetic_atom": -72}, {"order": "spins opposed in half of the Os–Os pairs at 3.53 Å and all at 5.44 Å (0.5 to 1.0 μB on Os)", "energy_meV_per_magnetic_atom": -63}, {"order": "spins opposed in 3/4 of the Os–Os pairs at 3.53 Å and half at 5.44 Å (0.4 to 0.9 μB on Os)", "energy_meV_per_magnetic_atom": -27}, {"order": "parallel spins (0.5 μB on Os)", "energy_meV_per_magnetic_atom": 0}]}, "structure": {"cell": {"a": 6.422, "c": 6.061}, "sites": [["Ga", "4a", 0, 0, 0], ["Os", "4a", 0, 0, 0.4896], ["O", "8b", 0, 0.1968, 0.2493], ["O", "8b", 0, 0.1942, 0.7397]], "relaxed_in": "r²SCAN", "starting_structure": "a calculated one, made by putting other elements into a structure from the Materials Project or the Crystallography Open Database and relaxing it with the learned potential PET-OMat"}, "ground_state": {"method": "r²SCAN", "program": "dft", "energy_above_hull_meV_per_atom": 4}, "notes_on_the_results": {"notes": ["By their coarse meshes of k-points, the list's energies can be several meV off.", "Spins are opposed in all of the Os–Os pairs at 3.55 Å. The spins form alternating (110) layers, 2.3 Å apart.", "This is the lowest state found from eight collinear starts. The list's distances and energies, per Os, are from rougher runs with fewer k-points, on the structure relaxed from parallel spins. With the two compared states relaxed and with the full k-points, this state lies 141 meV per Os below parallel spins. The list leaves out further states, from −4.5 up."]}}